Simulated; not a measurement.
{"formula": "PbIn2I2Cl2", "space_group": "C2/m", "property": "spin–orbit splittings at the band edges", "method": {"name": "r²SCAN with spin–orbit coupling", "program": "dft", "known_error": "In our tests on 11 semiconductors with no atom heavier than tellurium, r²SCAN's split-off energies were typically 5% under the measured ones (in Carrier and Wei, arXiv:cond-mat/0403409), while its gaps are usually too narrow, and its spin splittings have had only one test against measurement (Sakano et al., arXiv:1205.3005)."}, "notes": ["The bands, and so the gap, were made self-consistent with spin–orbit coupling, with no atom moved.", "The crystal has an inversion, which with time reversal keeps every level twofold, so no band's spins are split.", "Coordinates of k are in the reciprocal axes of the conventional cell.", "The remaining notes are on the crystal's structure and ground state.", "Without spin–orbit coupling, the gap in r²SCAN+rVV10 of a compound of Pb, Bi or Po can be far wider than the real one, as it is in PbTe and Bi₂Te₃.", "With spin–orbit coupling a gap in r²SCAN+rVV10 is usually too narrow, so it needn't be nearer the real one than the gap without."], "structure": {"cell": {"a": 15.828, "b": 4.358, "c": 7.55, "beta": 110.89}, "sites": [["Pb", "2a", 0, 0, 0], ["In", "4i", 0.1271, 0, 0.5761], ["I", "4i", 0.2139, 0, 0.2216], ["Cl", "4i", 0.4884, 0, 0.2442]], "relaxed_in": "r²SCAN+rVV10", "starting_structure": "a calculated one from the Alexandria database"}, "values": {"r²SCAN_gap_without_the_coupling_eV": 1.6, "r²SCAN_gap_with_the_coupling_eV": 1.41, "valence_top_at": "near k = (0.16, 0, 0.36)", "conduction_bottom_at": "near k = (0.06, 0, −0.11)", "valence_spin_splitting_meV": 0, "valence_spin_splitting_coefficient_α_eV_Å": 0, "conduction_spin_splitting_meV": 0, "conduction_spin_splitting_coefficient_α_eV_Å": 0}, "ground_state": {"method": "r²SCAN+rVV10", "program": "dft", "energy_above_hull_meV_per_atom": 72, "magnetic_order": "none"}, "notes_on_the_results": {"notes": ["Without the coupling, neither edge is a threefold level that lies clear of the other bands, so no split-off energy is given."]}, "run_times": {"this_property": ["r²SCAN single point, 2 runs (7 atoms): 17 s (48 k-points) and 32 s (160 k-points) on 4 vCPUs (Intel Xeon).", "r²SCAN single point with band energies, 5 runs (7 atoms, 48 k-points): from 9 s (bands at 11 k-points) to 23 s (bands at 91 k-points) on 4 vCPUs (Intel Xeon), summing to 65 s.", "r²SCAN+SOC single point with band energies (7 atoms, 48 k-points, with a search for the band edges over many further k-points): 14 s on 16 vCPUs (Intel Xeon).", "Together these used 11 vCPU-minutes."]}}